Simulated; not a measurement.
{"formula": "CaMn2O4", "space_group": "Pbcm", "property": "magnetocrystalline anisotropy and orbital moments", "method": {"name": "r²SCAN with spin–orbit coupling, in the projected form, by second variation, without the spins' canting", "program": "dft", "known_error": "Our tests hardly cover such a crystal, and so don't give its error. r²SCAN has no unique form for spins that can tilt. On 60 random magnets with small cells, in the DFT code but with older PAW data and coarser k-meshes, the spin–orbit part in its multicollinear form, which we trust less, differed from the projected form's by a median of 21%, and had the other sign for 6."}, "notes": ["The anisotropy is for 0 K, and includes the dipolar energy. We haven't tested the orbital moments against measurements.", "An element's sites are numbered as they come in the structure.", "The remaining notes are on the crystal's structure and ground state.", "In our tests on oxides, the gap in r²SCAN with a U missed measured ones by 0.5 eV on average, and was about as often too wide as too narrow.", "r²SCAN+U can choose the wrong magnetic order, or give one to a crystal that really has none."], "caution": "Some of these results are doubtful; see the notes after them.", "values": {"anisotropy_constant_MJ_per_m3": 0.58, "anisotropy_energy_meV_per_magnetic_atom": 0.14, "easy_axis": "a", "hard_axis": "c", "direction_is_clear_of_the_known_error": null, "orbital_moments_μB": {"spins along a": {"Mn": -0.011}, "spins along b": {"Mn": -0.008}}}, "structure": {"cell": {"a": 3.162, "b": 9.994, "c": 9.696}, "sites": [["Ca", "4d", 0.1815, 0.1478, 0.25], ["Mn", "8e", 0.2984, 0.6126, 0.5684], ["O", "4c", 0.093, 0.25, 0], ["O", "4d", 0.3099, 0.8152, 0.25], ["O", "8e", 0.3015, 0.5275, 0.1079]], "relaxed_in": "r²SCAN+U (U = 1.7 eV on Mn)", "starting_structure": "a measured one from the Crystallography Open Database"}, "ground_state": {"method": "r²SCAN+U", "program": "dft", "energy_above_hull_meV_per_atom": 0, "magnetic_order": "antiferromagnetic"}, "notes_on_the_results": {"notes": ["In the calculated order, spins are opposed in all of the Mn–Mn pairs at 2.91 Å and in all at 3.05 Å. The real crystal's pattern can be another.", "These values may be far off, even in sign, since it is an insulator whose Mn has 4 of one spin's d orbitals, and none of the other's, over 80% full.", "Spin–orbit coupling is added to the collinear state by second variation. In r²SCAN the spin moments within atomic spheres are Mn ±3.21, O3 ±0.04 μB. This calculation leaves out the U, so its moments and gap differ from the ground state's. Without spin–orbit coupling, and on a rough k-mesh, the gap is about 1.9 eV.", "The easiest direction comes out as a. Spins along b cost 0.140 meV per magnetic atom more, and along c, the hardest, 0.315. The barrier between the first two is K = 0.58 MJ/m³. In our tests on insulators semilocal functionals have missed by as much as this K, so which direction is easiest is in some doubt.", "In meV per magnetic atom, the energy along b less that along a is made of +0.158 from spin–orbit coupling in second variation and −0.018 from the dipolar fields between the atoms (without a sample's shape). Half the change in each element's spin–orbit energy is Ca +0.000, Mn +0.163, O −0.004. That splits what two elements cause together equally between them, and would add up to the first part if second order were exact.", "Orbital moments are means over a site's atoms, projected on orthogonalised (Löwdin) atomic orbitals, in second variation, and positive where parallel to the atom's spin.", "The dipolar part is summed over the spin density of the run without spin–orbit coupling. It leaves out each atom's field on itself, taking an atom to be all the points that lie nearest to it. With touching spheres as the atoms, it would be −0.011 meV per magnetic atom, in place of −0.018.", "In its projected form, r²SCAN sees the spin density only along the direction that is being tested, so a tilt of the spins away from that direction has no exchange field. Symmetry lets the spins cant when they lie along some of these directions. The projected form leaves out the energy of that canting, which can exceed the whole anisotropy, and reverse its sign. Second variation in the multicollinear form, which includes canting but can also give an ion a false anisotropy, above all one of spin ½, would make the whole energy along b less that along a +0.141 meV per magnetic atom, in place of +0.140.", "The finest k-mesh has 128 points, with a smearing of 0.05 eV. The directions are compared by their free energies at that smearing. The PAW data and the cutoff, of 594 eV, are the defaults of the DFT code."]}, "run_times": {"this_property": ["r²SCAN single point (56 atoms, 16 k-points, spin-polarised): 37 s on 16 vCPUs (Intel Xeon).", "NumPy and SciPy, dipolar sum over the spin density: 43 s on 16 vCPUs (Intel Xeon).", "r²SCAN single point with force-theorem magnetic anisotropy, continued from the converged state, 3 runs (56 atoms, 16 k-points, spin-polarised): from 3.5 min to 9.8 min (128-point k-mesh for the non-self-consistent bands) on 16 vCPUs (Intel Xeon), summing to 21 min.", "Together these used 5.9 vCPU-hours."]}}